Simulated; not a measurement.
{"property": "binding energies and charge levels of a defect pair", "host": "wurtzite ZnO", "formula": "ZnO", "space_group": "P6_3mc", "defect": "S on a site of O next to an interstitial H", "symbol": "S_O–H_i", "method": "The defects' values and the gaps are calculated by DFT, and not measured. The main ones are the hybrid HSE06's, with PBE0's and r²SCAN's beside them where those were obtained. The program is the DFT code, a plane-wave PAW code, at 420 eV, with one mean-value k-point in each supercell. In every functional the cell is held at r²SCAN's lattice, and the host's sites and the distances between them are r²SCAN's. At each charge r²SCAN relaxed many starts in the small cell (sites, bonds made or broken, spins and random moves), and the best of those in the main cell. HSE06 then relaxed the best few at the charges that might be stable, with further starts where a carrier might settle on one atom. PBE0, whose gap is wider, relaxed HSE06's lowest states again. Charged cells have Kumagai and Oba's correction (Phys. Rev. B 89, 195205), by our own code, with the static permittivity. Band edges are the perfect crystal's in the same functional, a hybrid's from a coarse mesh plus r²SCAN's change to a fine one, and they aren't shifted to the measured gap. As a check of the size, r²SCAN's lowest structures were relaxed again in the large cell. There is no spin–orbit coupling, dispersion term or vibrational energy. Each run's spin is collinear and fixed. Open shells with no net spin were tried only on dangling bonds in a covalent crystal, or where some moments had turned over by themselves. Holes on separate anions were mostly tried only with parallel spins, so their net spin is undecided.", "known_error": "Against 60 measured levels of pairs, most of them in Si and none a deep one in an oxide, this method's HSE06 missed by 0.09 eV on average and by at most 0.42, so close levels or spins may be in the wrong order, and 14 of the 60 came out metastable or at or beyond a band's edge. Against 18 measured binding energies HSE06 missed by 0.21 eV on average and by at most 0.74, nearly always binding too strongly. Other functionals' values weren't checked against measurements. Levels in wide-gap oxides and nitrides are probably less sure, since they move with the share of exact exchange. The large cell moved about 95% of r²SCAN's levels and bindings by 0.09 eV or less, though it tends to move a layered host's further. Searching 61 defects again, with three times the random moves, found a lower state in HSE06 for 5 of them, by 0.2 to 0.5 eV, and at 7 of 183 stable charges.", "definitions": "The two parts are nearest neighbours of their kinds of site, and an interstitial lies beside its partner or on an atom beside it. A binding energy is the separate parts' energy less the pair's, so it's positive where they attract. At a fixed charge the parts share it in the cheapest way that their counted states allow, which may leave a hole (h⁺) or an electron (e⁻) to the crystal. At a given Fermi level each has its own stable charge, and electrons come and go at that level. A neutral defect is the lowest of its neutral state and its charged ones with their carriers given to the crystal, at the band's edge or self-trapped. Each charge has the lowest sites, shape and spin that were found for it, so a level may join states on unlike sites. Levels are thermodynamic. Stable charges, structures and unlabelled values are HSE06's. A level at or just beyond an edge is of a localised state, and may lie inside the real gap, above all where HSE06's is too narrow. Another functional's values are for the same charges, from its own valence band, and may lie outside its own gap. They're left out where no such state was obtained in it, or its lowest isn't counted. A state isn't counted if a carrier has over 30% of its weight spread on the far half of the atoms, so shallow, hydrogen-like levels are missing, and such a donor or acceptor shows as charged across the gap. Nor is one in which the host breaks down at an extreme charge, by joining its anions with more holes than the parts bring or by further atoms leaving their sites, though most that have a milder charge's shape do count, as do most pairs with v_O at +2. Such states weren't searched in full. A state's energy is its cell's less the perfect cell's, with its electrons exchanged at the valence band's top and no reservoir for its atoms. Its nearest atoms are in Å from its middle. An atom's moment is the spin in its share of the cell, which can be a neighbour's dangling bond's. A small v is a vacancy.", "notes_with_values_in_HSE06_unless_they_name_another_method": ["Some of these results are doubtful; see the notes after them."], "band_gap_eV": {"HSE06": 2.53, "PBE0": 3.21, "r2SCAN": 1.24}, "binding_energies": {"at_fixed_charge": [{"reaction": "S_O(0) + H_i(+1) → S_O–H_i(+1)", "binding_eV": {"HSE06": 0.1, "PBE0": 0.1, "r2SCAN": 0.08, "r2SCAN_in_the_large_cell": 0.1}}], "by_fermi_level_in_HSE06": [{"fermi_level": "the valence band's top", "reaction": "S_O(+2) + H_i(+1) + 2 e⁻ → S_O–H_i(+1)", "binding_eV": {"HSE06": -0.07}}, {"fermi_level": "mid-gap", "reaction": "S_O(0) + H_i(+1) → S_O–H_i(+1)", "binding_eV": {"HSE06": 0.1}}, {"fermi_level": "the conduction band's bottom", "reaction": "S_O(0) + H_i(+1) → S_O–H_i(+1)", "binding_eV": {"HSE06": 0.1}}], "between_neutral_defects_in_HSE06": {"binding_eV": {"HSE06": 0.1}, "with_their_carriers_in_the_crystal": ["S_O–H_i(+1)", "H_i(+1)"]}}, "stable_charges_in_HSE06": [1], "charge_transition_levels": [], "parts_alone": {"S_O": {"stable_charges_in_HSE06": [2, 0], "charge_transition_levels": [{"transition": "(+2/0)", "above_valence_band_eV": {"HSE06": 0.08, "PBE0": 0.45}, "below_conduction_band_in_HSE06_eV": 2.45}], "levels_of_metastable_charges_between": [{"transition": "(+2/+1)", "above_valence_band_eV": {"HSE06": 0.19, "PBE0": 0.58}, "below_conduction_band_in_HSE06_eV": 2.34}]}, "H_i": {"stable_charges_in_HSE06": [1], "charge_transition_levels": []}}, "states": [{"method": "HSE06", "charge": 5, "stable_for_fermi_levels_eV": null, "net_spin_μB": 0, "structure": "One S lies between the sites, with 3 O at 1.53 to 1.58 Å and 3 Zn at 2.67 to 2.72 Å. One H lies on a 4-fold site of O, with 2 Zn at 1.73 to 2.04 Å. Those two atoms are 4.07 Å apart. Of the host's other atoms, these have drawn together: Zn–Zn from 3.21 to 2.66 Å, Zn–O from 3.23 to 2.12 Å, Zn–Zn from 3.21 to 2.67 Å and Zn–O from 3.23 to 2.16 Å. Of the host's other atoms, these have drawn apart: O–Zn from 1.98 to 2.94 Å, O–Zn from 1.97 to 2.60 Å, Zn–O from 1.98 to 2.94 Å and Zn–O from 1.98 to 3.20 Å.", "energy_eV": {"HSE06": -351.895}, "of_which_Kumagai_Oba_correction_eV": 4.5}, {"method": "HSE06", "charge": 3, "stable_for_fermi_levels_eV": null, "net_spin_μB": 0, "structure": "One H lies between the sites, with 1 O at 0.97 Å. One S lies 0.67 Å from a 4-fold site of O, with 1 O at 1.70 Å, 1 H at 2.19 Å and 3 Zn at 2.31 to 2.41 Å. Those two atoms are 2.19 Å apart. Of the host's other atoms, these have drawn apart: O–Zn from 1.97 to 2.85 Å and Zn–O from 1.97 to 3.36 Å.", "energy_eV": {"HSE06": -352.658}, "of_which_Kumagai_Oba_correction_eV": 1.825}, {"method": "HSE06", "charge": 2, "stable_for_fermi_levels_eV": null, "net_spin_μB": 1, "structure": "One H lies between the sites, with 1 O at 0.96 Å. One S lies on a 4-fold site of O, with 4 Zn at 2.23 to 2.34 Å and 1 H at 2.34 Å. Those two atoms are 2.34 Å apart. Of the host's other atoms, these have drawn together: Zn–Zn from 3.21 to 2.69 Å. Of the host's other atoms, these have drawn apart: Zn–O from 1.98 to 3.08 Å. Its largest moments, in μB, are 0.23 on S.", "energy_eV": {"HSE06": -352.93}, "of_which_Kumagai_Oba_correction_eV": 0.818}, {"method": "HSE06", "charge": 1, "stable_for_fermi_levels_eV": [0.0, 2.53], "net_spin_μB": 0, "structure": "One H lies between the sites, with 1 O at 0.97 Å. One S lies on a 4-fold site of O, with 4 Zn at 2.22 to 2.32 Å and 1 H at 2.30 Å. Those two atoms are 2.30 Å apart. Of the host's other atoms, these have drawn apart: Zn–O from 1.98 to 3.03 Å.", "energy_eV": {"HSE06": -353.356}, "of_which_Kumagai_Oba_correction_eV": 0.264, "nearest_atoms": ["H -0.64 -0.37 0.87", "S 0.64 0.37 -0.87", "O -0.86 -0.50 1.81", "Zn -1.25 -0.74 -1.19", "Zn 2.54 -0.69 -0.26", "Zn 0.68 2.54 -0.25", "Zn 0.88 0.50 2.33", "Zn 0.71 0.41 -3.19", "Zn -2.60 0.45 2.28", "Zn -0.91 -2.49 2.27"], "next_state_found": {"method": "HSE06", "higher_by_eV": {"HSE06": 0.04}, "net_spin_μB": 0, "structure": "One H lies between the sites, with 1 O at 0.97 Å. One S lies on a 4-fold site of O, with 1 H at 2.19 Å and 4 Zn at 2.26 to 2.28 Å. Those two atoms are 2.19 Å apart. Of the host's other atoms, these have drawn apart: O–Zn from 1.97 to 2.78 Å."}}], "search": {"charges_tried": [-1, 0, 1, 2, 3, 4, 5, 6, 7], "r2SCAN_relaxations_in_the_small_cell": 542, "r2SCAN_relaxations_in_the_main_cell": 30, "HSE06_relaxations": 12}, "host_crystal": {"lattice": "relaxed in r²SCAN", "primitive_cell_Å": ["3.2351 0.0000 0.0000", "-1.6176 2.8017 0.0000", "0.0000 0.0000 5.2112"], "atoms_Å": ["Zn 0.0000 1.8678 5.2096", "Zn 1.6176 0.9339 2.6040", "O 0.0000 1.8678 1.9767", "O 1.6176 0.9339 4.5823"], "static_permittivity_in_r2SCAN_xx_yy_zz": [8.8, 8.8, 9.7], "supercells": {"small": {"atoms": 72, "nearest_image_Å": 10}, "main": {"atoms": 140, "nearest_image_Å": 12.4, "matrix": [[2, 4, -1], [1, -3, -1], [-4, -3, -1]], "k_point": [0.23, -0.23, 0.25]}, "large": {"atoms": 280, "nearest_image_Å": 16}}}, "notes_on_the_results": {"notes_with_values_in_HSE06_unless_they_name_another_method": ["S_O(+2) has more of the host's atoms off their sites than at 0, so its further carriers may be held by the rearranged host as much as by the defect."]}, "run_times": ["search of many r²SCAN relaxations, four at a time, in the small cell, 12 runs (72 to 73 atoms): 691 to 1,768 s each on 16 vCPUs (AMD EPYC, Intel Xeon).", "r²SCAN relaxation, in the main cell, 31 runs: 40 to 221 s each on 8 vCPUs (AMD EPYC, Intel Xeon).", "HSE06 band edges, in the primitive cell (4 atoms): 8 s on 32 vCPUs (AMD EPYC).", "r²SCAN band edges, in the primitive cell, 2 runs (4 atoms): 5 to 10 s each on 32 vCPUs (AMD EPYC).", "HSE06 relaxation, in the main cell, 13 runs: 5 to 26 s each on one H100.", "r²SCAN relaxation, in the large cell: 57 s on 32 vCPUs (AMD EPYC).", "r²SCAN relaxation, in the large cell: 6 s on one H100.", "PBE0 relaxation, in the main cell, 2 runs: 5 to 6 s each on one H100.", "PBE0 band edges, in the primitive cell (4 atoms): 7 s on 32 vCPUs (AMD EPYC)."]}